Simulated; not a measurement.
{"formula": "Ba2NpVO6", "space_group": "Fm-3m", "property": "magnetic ground state among collinear orders", "method": {"name": "r²SCAN", "program": "dft", "known_error": "On compounds of Ce, Yb and the actinides in our tests, it told rightly whether a magnet has a net moment or is an antiferromagnet in 29 of 41, and gave moments to 30 of 43 that have no magnetic order."}, "notes": ["The moments are spins alone, and a site's is that within a sphere whose radius is about 0.4 of its atom's shortest bond.", "A partly filled 5f shell has several states in r²SCAN, and a calculation can end in one that is up to 0.1 eV per atom above the lowest, with another gap and another ranking of the magnetic orders.", "The moments on neptunium are the spins alone, without the orbital moment, which opposes the spin and is usually as large or larger. The real moments on neptunium, and their order, may be quite different, or they may vanish.", "r²SCAN puts the filled 5f levels of neptunium too high and the empty ones too low, so the real gap may be much wider than r²SCAN's, as it was by 1.5 to 2 eV in our tests of three dioxides."], "caution": "Some of these results are doubtful; see the notes after them.", "values": {"magnetic_order": "ferrimagnetic", "kind_of_order_is_decided_in_this_method": true, "net_moment_μB_per_formula_unit": 0.0, "site_moments_μB": {"Np": [1.82, -2.43], "V": [1.36, -0.81], "O": [0.06, -0.06, 0.0]}, "list_of_orders": [{"order": "parallel spins (1.4 μB on V)", "energy_meV_per_magnetic_atom": 0}, {"order": "spins opposed in 1/3 of the Np–V pairs at 4.16 Å (1.4 μB on V)", "energy_meV_per_magnetic_atom": 24}, {"order": "the ground state's order (spins opposed in 2/3 of the Np–V pairs at 4.16 Å)", "energy_meV_per_magnetic_atom": 59}, {"order": "Np opposed to V (spins opposed in all of the Np–V pairs at 4.16 Å) (1.6 μB on Np and 1.4 μB on V)", "energy_meV_per_magnetic_atom": 102}]}, "structure": {"cell": {"a": 8.34}, "sites": [["Ba", "8c", 0.25, 0.25, 0.25], ["Np", "4a", 0, 0, 0], ["V", "4b", 0.5, 0.5, 0.5], ["O", "24e", 0.2614, 0, 0]], "relaxed_in": "r²SCAN", "starting_structure": "a calculated one from the Alexandria database"}, "ground_state": {"method": "r²SCAN", "program": "dft", "energy_above_hull_meV_per_atom": 49}, "notes_on_the_results": {"notes": ["By their coarse meshes of k-points, the list's energies can be several meV off.", "Spins are opposed in 2/3 of the Np–V pairs at 4.17 Å and in 2/3 of the Np–Np pairs at 5.90 Å. The pairs that O bridges at over 140° are Np–O–V at 4.17 Å (180°), 2/3 opposed.", "This is the lowest state found from 20 collinear starts. The list's distances and energies, per Np or V atom, are from rougher runs with fewer k-points, on one structure close to the final one. With the two compared states relaxed and with the full k-points, this state lies 9.5 meV per Np or V atom below parallel spins. In the list, the states at 0 and +102 are metals.", "The starting structure's symmetry leaves electrons in a partly filled degenerate level, so strains that split it were tried too, and led to this state. Parallel spins weren't found with the same distortion, so the small difference between the two may hold more than a coupling of the spins.", "A distortion to a lower symmetry strains the crystal by up to 0.9% and shifts atoms by up to 0.09 Å, which is averaged out in the structure that is given. Before that averaging, half of Np has 6 O (2 at 2.07 and 4 at 2.18 Å) and half has 6 O (4 at 2.19 and 2 at 2.25 Å); half of V has 6 O (4 at 1.99 and 2 at 2.06 Å) and half has 6 O (2 at 1.88 and 4 at 2.00 Å).", "Its bands and formation energy have no values with spin–orbit coupling, since the further runs for that didn't find the crystal's magnetic state again.", "The sizes of their spin moments in μB with the coupling, and in brackets without it, are: Np 1.70 to 2.25 (0.03 to 2.39), V 0.85 to 1.36 (0.86 to 1.40), net 0.02 (1.00) per formula unit."]}}